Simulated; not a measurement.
{"formula": "Ba3Pt2Bi7", "space_group": "P2/m", "property": "relaxed structure and formation energy", "method": {"name": "r²SCAN+rVV10", "program": "dft"}, "notes": ["DFT took every step of the relaxation. No distortion of lower symmetry was looked for, except any that an order of spins or orbitals brings, so the crystal may be unstable against one.", "The values with spin–orbit coupling rest on a further run, with no atom moved. All the others leave it out. In our tests on four compounds of Pb, formation energies lay 0.12 eV per atom below measured enthalpies on average without the coupling, and 0.03 below with it.", "The hull is built from a list of measured and predicted phases of these elements, in the same method. Most of those were relaxed by a learned potential and then loosely by DFT, which in a few left the potential's cell as it was.", "In our tests the cohesive energies of 22 transition metals missed by 0.4 eV per atom on average, and a compound carries its elements' errors in proportion.", "Without spin–orbit coupling, which lowers free atoms of Tl, Pb, Bi and Po, the cohesive energy is too high.", "The states at the Fermi level are averaged over about 0.1 eV.", "A label such as Ba1 counts that element's sites, in the structure's order.", "The formation energy is relative to bcc Ba, fcc Pt and rhombohedral Bi.", "Our list of phases has no other structure of this formula, so none was compared."], "values": {"formation_energy_eV_per_atom": -0.66, "energy_above_hull_meV_per_atom": 59, "cohesive_energy_eV_per_atom": 3.72, "band_gap_eV": 0.0, "states_at_fermi_level_per_eV_per_atom": 0.48, "unenhanced_sommerfeld_coefficient_mJ_per_K2_per_mol_of_atoms": 1.13, "density_g_per_cm3": 9.83, "volume_Å3_per_atom": 31.87, "magnetic_order": "none", "formation_energy_with_spin_orbit_eV_per_atom": -0.635, "band_gap_with_spin_orbit_eV": 0.0, "states_at_fermi_level_with_spin_orbit_per_eV_per_atom": 0.44, "dimensions_of_bonding": 3, "is_polar": false, "nearest_neighbours_Å": {"Pt–Bi": 2.73, "Bi–Bi": 3.06, "Ba–Bi": 3.57, "Ba–Pt": 3.66}, "neighbours": {"Ba1": "12 Bi at 3.57 to 3.69 Å and 2 Pt at 3.82 Å", "Ba2": "2 Pt at 3.66 Å and 10 Bi at 3.67 to 3.97 Å", "Pt": "5 Bi at 2.73 to 2.87 Å and 3 Ba (2 at 3.66 and 1 at 3.82 Å)", "Bi1": "6 Bi (2 at 3.50 and 4 at 3.64 Å) and 4 Ba at 3.57 Å", "Bi2": "1 Pt at 2.78 Å, 2 Bi at 3.06 and 3.36 Å and 6 Ba (2 at 3.67, 2 at 3.73 and 2 at 3.87 Å)", "Bi3 and Bi4": "2 Pt at 2.73 to 2.87 Å (127 to 131° apart), 6 Bi at 3.38 to 3.84 Å and 4 Ba at 3.64 to 3.97 Å"}, "lowest_mixture_of_other_formulas": [{"formula": "BaPtBi2", "space_group": "Cmcm", "share_of_atoms": 0.5, "formation_energy_eV_per_atom": -0.758, "structure_is_by_analogy": true}, {"formula": "BaBi2", "space_group": "P2_1/m", "share_of_atoms": 0.375, "formation_energy_eV_per_atom": -0.817, "structure_is_by_analogy": true}, {"formula": "PtBi2", "space_group": "Pbca", "share_of_atoms": 0.125, "formation_energy_eV_per_atom": -0.274, "structure_is_from": "the Materials Project"}], "energy_above_that_mixture_meV_per_atom": 59}, "structure": {"cell": {"a": 5.085, "b": 4.999, "c": 15.118, "beta": 95.62}, "sites": [["Ba", "1a", 0, 0, 0], ["Ba", "2n", 0.3145, 0.5, 0.6308], ["Pt", "2m", 0.0527, 0, 0.254], ["Bi", "1e", 0.5, 0.5, 0], ["Bi", "2m", 0.2119, 0, 0.435], ["Bi", "2m", 0.4542, 0, 0.8237], ["Bi", "2n", 0.099, 0.5, 0.1754]], "relaxed_in": "r²SCAN+rVV10", "before_relaxation": {"source": "a calculated one from the Alexandria database", "space_group": "P2/m", "cell": {"a": 5.16, "b": 5.044, "c": 15.43, "beta": 99.09}, "sites": [["Ba", "1a", 0, 0, 0], ["Ba", "2n", 0.3166, 0.5, 0.6328], ["Pt", "2m", 0.1184, 0, 0.2555], ["Bi", "1e", 0.5, 0.5, 0], ["Bi", "2m", 0.2189, 0, 0.4393], ["Bi", "2m", 0.4166, 0, 0.8222], ["Bi", "2n", 0.0851, 0.5, 0.1741]]}}, "notes_on_the_results": {"notes": ["No moments survive from a start with parallel spins."], "on_the_method": {"known_error": "On compounds with a large volume per atom in our tests, it missed measured formation enthalpies by 0.06 eV per atom and volumes by 1.7% on average. Its competing phases and elements may have used any of our builds. Put on one zero, their energies agreed within 0.13 meV per atom in nine of ten, but about one magnetic run in fifty ended in another state."}}, "run_times": {"relaxation_and_ground_state": ["The learned potential PET-MAD, first guess at the structure, which DFT may not use (12 atoms): 19 s on 4 vCPUs (AMD EPYC).", "r²SCAN+rVV10 single point, 2 runs (12 atoms, 30 k-points, spin-polarised): 21 s each on 4 vCPUs (AMD EPYC).", "r²SCAN+rVV10 single point, 6 runs (12 atoms): from 9 s (100 k-points, light settings) to 20 s (240 k-points) on 16 vCPUs (AMD EPYC), summing to 82 s.", "r²SCAN+rVV10 relaxation, 3 runs (12 atoms): from 16 s (96 k-points, 5 steps) to 19 s (50 k-points, 8 steps) on 16 vCPUs (AMD EPYC), summing to 53 s.", "r²SCAN+rVV10 single point with band energies (12 atoms, 112 k-points, bands at 195 k-points): 32 s on 16 vCPUs (AMD EPYC).", "r²SCAN+rVV10 single point with density of states (12 atoms, 50 k-points, 400-point k-mesh for the density of states): 21 s on 16 vCPUs (AMD EPYC).", "r²SCAN+rVV10+SOC single point with density of states (12 atoms, 50 k-points, 400-point k-mesh for the density of states): 75 s on 16 vCPUs (AMD EPYC).", "Together these used 74 vCPU-minutes."]}}